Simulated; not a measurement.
{"formula": "Ti4GaAlO2", "space_group": "P-6m2", "property": "relaxed structure and formation energy", "method": {"name": "r²SCAN", "program": "dft", "known_error": "On compounds other than oxides and halides in our tests, it missed measured formation enthalpies by 0.06 eV per atom and volumes by 1.6% on average. Its competing phases and elements may have used any of our builds. Put on one zero, their energies agreed within 0.13 meV per atom in nine of ten, but about one magnetic run in fifty ended in another state."}, "notes": ["A learned potential took the relaxation's first steps, and DFT finished it. No distortion of lower symmetry was looked for, except any that an order of spins or orbitals brings, so the crystal may be unstable against one.", "The hull is built from a list of measured and predicted phases of these elements, in the same method. Most of those were relaxed by a learned potential and then loosely by DFT, which in a few left the potential's cell as it was.", "In our tests the cohesive energies of 22 transition metals missed by 0.4 eV per atom on average, and a compound carries its elements' errors in proportion.", "The states at the Fermi level are averaged over about 0.1 eV.", "A label such as Ti1 counts that element's sites, in the structure's order.", "Our list of phases has no other structure of this formula, so none was compared."], "values": {"formation_energy_eV_per_atom": -1.596, "energy_above_hull_meV_per_atom": 86, "cohesive_energy_eV_per_atom": 5.45, "band_gap_eV": 0.0, "states_at_fermi_level_per_eV_per_atom": 0.63, "unenhanced_sommerfeld_coefficient_mJ_per_K2_per_mol_of_atoms": 1.48, "density_g_per_cm3": 5.21, "volume_Å3_per_atom": 12.75, "magnetic_order": "none", "dimensions_of_bonding": 3, "is_polar": false, "nearest_neighbours_Å": {"Ti–O": 2.13, "Ti–Ga": 2.73, "Ti–Al": 2.77}, "neighbours": {"Ti1": "3 O at 2.13 Å, 3 Al at 2.77 Å and 9 Ti (6 at 2.90 and 3 at 3.12 Å)", "Ti2": "3 O at 2.13 Å, 3 Ga at 2.73 Å and 9 Ti (6 at 2.90 and 3 at 3.12 Å)", "Ga": "6 Ti at 2.73 Å and 6 Ga at 2.90 Å [anticuboctahedron]", "Al": "6 Ti at 2.77 Å and 6 Al at 2.90 Å [anticuboctahedron]", "O": "6 Ti at 2.13 Å [OTi₆ octahedron, angles 86 to 94°]"}, "lowest_mixture_of_other_formulas": [{"formula": "Ti3GaO", "space_group": "Cmcm", "share_of_atoms": 0.625, "formation_energy_eV_per_atom": -1.455, "structure_is_from": "OQMD"}, {"formula": "Ti3Al2O", "space_group": "P4_132", "share_of_atoms": 0.225, "formation_energy_eV_per_atom": -1.285, "structure_is_from": "Alexandria"}, {"formula": "Al2O3", "space_group": "R-3c", "share_of_atoms": 0.125, "formation_energy_eV_per_atom": -3.308, "structure_is_from": "the Materials Project"}, {"formula": "TiO", "space_group": "P-62m", "share_of_atoms": 0.025, "formation_energy_eV_per_atom": -2.804, "structure_is_from": "the Materials Project"}], "energy_above_that_mixture_meV_per_atom": 86}, "structure": {"cell": {"a": 2.899, "c": 14.018}, "sites": [["Ti", "2g", 0, 0, 0.3426], ["Ti", "2h", "1/3", "2/3", 0.1543], ["Ga", "1a", 0, 0, 0], ["Al", "1d", "1/3", "2/3", 0.5], ["O", "2i", "2/3", "1/3", 0.2483]], "relaxed_in": "r²SCAN", "before_relaxation": {"source": "a calculated one from the Open Quantum Materials Database", "space_group": "P-6m2", "cell": {"a": 2.925, "c": 13.859}, "sites": [["Ti", "2g", 0, 0, 0.3422], ["Ti", "2h", "1/3", "2/3", 0.1549], ["Ga", "1a", 0, 0, 0], ["Al", "1d", "1/3", "2/3", 0.5], ["O", "2i", "2/3", "1/3", 0.2482]]}}, "notes_on_the_results": {"notes": ["Through its 3 O, each Ti shares edges with 3 Ti, and corners with 9 Ti (Ti–O–Ti 86 to 180°). That count leaves out Ga and Al.", "The formation energy is relative to ω-Ti (lower in r²SCAN than its usual form), α-Ga, fcc Al and O₂ molecules.", "No lower state came from starting with parallel or opposed spins."]}, "run_times": {"relaxation_and_ground_state": ["The learned potential PET-MAD, first guess at the structure, which DFT may not use (8 atoms): 21 s on 4 vCPUs (Intel Xeon).", "r²SCAN single point, 10 runs (8 atoms): from 7 s (432 k-points, light settings) to 24 s (432 k-points, spin-polarised, light settings) on 4 vCPUs (AMD EPYC), summing to 2.3 min.", "r²SCAN single point, 2 runs (16 atoms, 288 k-points, spin-polarised, light settings): 17 to 22 s each on 16 vCPUs (AMD EPYC).", "r²SCAN relaxation (8 atoms, 507 k-points, 7 steps): 17 s on 4 vCPUs (AMD EPYC).", "r²SCAN relaxation (8 atoms, 1,156 k-points, 4 steps): 11 s on 16 vCPUs (AMD EPYC).", "r²SCAN single point with band energies (8 atoms, 588 k-points, bands at 192 k-points): 22 s on 4 vCPUs (AMD EPYC).", "Together these used 27 vCPU-minutes."]}}